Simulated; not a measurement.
{"material": "amorphous SiO₂/largely crystalline HfO₂ with an oxide layer of 75% B and 25% Tm", "family": "dipole layers between amorphous silica and largely crystalline hafnia", "design": {"dopant": "Tm", "codopant": "B", "share": 75}, "added_cations_1e14_per_cm2": {"B": 5.44, "Tm": 1.81}, "method": "Learned potentials made this structure. NEP89 quenched the two films, and PET-MAD relaxed them, and then, with every mass set to 25 u, melted the middle of the stack at 5000 K, held it at 3200 K for 4.5 ps, cooled it to 1400 K in 9 ps and then to 100 K, and relaxed it. r²SCAN in our DFT code at 500 eV (PAW, Γ point, dipole correction) then relaxed it for up to 12 steps, towards 0.12 eV/Å. Atoms tagged 0 stayed where the potentials put them, and those tagged 2 moved as one body. The undoped stacks' and crystalline oxides' values were calculated beforehand in our DFT code, with the same PAW files. A threshold shift is the vacuum step of a blank, which is the same stack with a layer of HfO₂, less this stack's. The learned potential is poor for open 4f shells, so it melted Lu in place of Tm, and only the DFT relaxation tells the two apart. There Tm is trivalent, with its 4f electrons held in the core, so their levels are left out of the gap.", "check_against_measurements": "This method missed its check: for six elements, differences between mean shifts were 0.32 V off, where 0.25 was allowed and predicting no change gives 0.44. That supports a large change's direction, and not its size. The other quantities are unchecked. No measured shift was compared for B. No measured shift was compared for Tm.", "limits": "There is no silicon channel, gate metal or fixed charge, and the layer was put at the interface by hand. The potentials have no explicit long-range electrostatics. PET-MAD's energies favour large dipoles more than r²SCAN's do, so it probably exaggerates differences between layers. The slab's free faces can set its gap. The melt's height is fixed by an assumed volume for each oxide, which the added thickness mostly repeats.", "note": "This is one small glass. Its step scatters from glass to glass by 0.6 to 1.2 V, depending on the layer, so only the mean of many is a prediction. A state's shares are as our DFT code divides it among the atoms, and another division would give other shares.", "caution": "Some of these results are doubtful; see the notes after them.", "zero_of_the_shifts": "The blank only adds HfO₂ to HfO₂, which should shift nothing, yet its vacuum step lies 0.26 ± 0.05 V from that of the stack with no layer, for an unknown cause. So the zero of these shifts is unsure by about that much, and those from the blank were mostly more negative than the measured ones. This layer's mean shift is negative from the blank and positive from the stack with no layer, so the calculation doesn't show which way it moves a threshold.", "threshold_shift_of_all_cells_V": {"mean": -0.228, "standard_error": 0.086, "cells": 127, "mean_from_the_stack_with_no_layer": 0.036}, "r2SCAN": {"vacuum_step_hafnia_less_silica_eV": -1.436, "slab_gap_eV": 4.162, "highest_filled_state_shares": {"O": 0.95, "Si": 0.0, "Hf": 0.03, "B": 0.02, "Tm": 0.0}, "lowest_empty_state_shares": {"O": 0.49, "Si": 0.0, "Hf": 0.51, "B": 0.0, "Tm": 0.0}, "threshold_shift_V": 0.146, "largest_force_left_eV_per_angstrom": 0.12, "dopants": {"B": {"effective_coordination_number": 2.96, "oxygen_bond_angstrom": 1.374, "share_of_its_oxygens_on_Si": 0.18, "share_of_its_oxygens_on_Hf": 0.76}, "Tm": {"effective_coordination_number": 4.26, "oxygen_bond_angstrom": 2.155, "share_of_its_oxygens_on_Si": 0.22, "share_of_its_oxygens_on_Hf": 0.67}}, "Si_O_Si_bridges": 44, "oxygens_on_one_Si": 8, "O_O_bonds": 0}, "structure_from_the_learned_potentials": {"cell_angstrom": [10.5, 10.5, 29.0], "elements": "O Si O Si O O O Si Si Si Si O O O O O O O Si O O O O O O O O Si Si O O O Si Si Si Si O O O O O Si O Si Si O O Si O O O Si Si Si O O Si O O O O O O O O O O Si Si O O Si O O O Hf Hf O O O O Hf Hf O O Hf O O O Hf Hf O Hf O O O O O O Hf Hf Hf O Hf Hf O O O O O O O O O Hf Hf Hf O O O O Hf Hf O O O Hf O O Hf O Hf Hf O Hf O O O O Hf O O O O O O B O O O B Tm O O B O B O O O O B Tm B", "tags": "00011100100010000111001100100010110000110000111000011111110011111011111012211122112222122111112111222211121111111112222122222211112121212212222211111111111111111111", "positions_angstrom": [[5.39, 8.342, 5.993], [2.246, 3.444, 6.076], [2.34, 6.485, 8.06], [3.588, 9.031, 10.987], [9.148, 5.255, 10.834], [6.418, 9.609, 13.506], [1.194, 2.421, 5.359], [0.856, 8.887, 6.575], [7.832, 4.49, 10.264], [4.861, 2.137, 6.691], [2.404, 6.354, 6.431], [0.125, 1.775, 7.684], [9.449, 9.294, 10.676], [1.341, 10.381, 6.137], [5.27, 7.155, 8.308], [6.27, 3.005, 6.703], [5.158, 4.375, 8.551], [3.351, 3.643, 10.332], [1.887, 0.91, 11.178], [4.652, 8.83, 15.012], [3.773, 2.955, 5.784], [7.704, 4.504, 8.587], [8.942, 10.469, 13.005], [4.118, 5.704, 11.772], [3.962, 6.274, 6.063], [1.108, 8.76, 8.172], [2.476, 8.018, 10.326], [6.443, 4.4, 7.556], [5.823, 9.786, 6.606], [7.312, 9.922, 6.017], [7.373, 0.359, 10.332], [1.628, 7.661, 5.836], [5.634, 5.458, 12.399], [6.959, 1.771, 10.986], [0.986, 2.712, 8.664], [5.941, 8.342, 9.164], [6.418, 5.698, 6.564], [5.719, 9.681, 8.235], [3.167, 0.061, 10.635], [10.422, 8.264, 13.052], [4.353, 1.982, 8.242], [0.433, 1.247, 6.18], [5.031, 0.62, 6.133], [8.786, 10.09, 6.57], [10.025, 9.537, 12.185], [5.054, 8.586, 10.482], [6.038, 6.774, 13.238], [1.553, 7.498, 9.074], [9.752, 8.802, 6.307], [9.444, 0.815, 5.718], [1.853, 4.984, 5.741], [2.915, 4.654, 11.55], [0.133, 5.254, 10.207], [4.753, 9.82, 13.697], [0.84, 10.397, 11.825], [2.203, 1.871, 12.434], [7.509, 0.393, 13.598], [5.561, 2.361, 10.45], [0.121, 3.906, 9.311], [8.699, 10.322, 8.185], [7.507, 8.294, 9.466], [6.59, 5.159, 11.079], [1.769, 2.185, 17.007], [0.228, 6.697, 9.492], [1.404, 1.759, 9.897], [2.088, 3.343, 7.675], [1.451, 5.247, 11.155], [8.308, 9.722, 9.643], [4.575, 3.104, 9.406], [8.042, 2.924, 10.67], [6.843, 1.526, 12.589], [5.295, 6.881, 6.706], [4.533, 9.7, 18.443], [7.835, 0.489, 23.637], [7.506, 9.239, 21.824], [5.8, 3.4, 18.208], [8.889, 5.315, 16.543], [1.139, 8.997, 18.218], [10.275, 0.494, 23.586], [4.978, 9.246, 21.628], [4.88, 5.209, 18.796], [3.042, 5.629, 19.603], [1.144, 3.989, 22.112], [2.584, 3.988, 23.639], [5.025, 7.494, 23.586], [8.98, 5.739, 23.212], [9.736, 5.292, 18.537], [7.834, 3.989, 23.641], [2.257, 2.239, 21.825], [8.663, 2.355, 19.794], [5.626, 7.153, 18.251], [0.169, 5.168, 14.524], [5.306, 2.67, 14.631], [8.351, 0.462, 20.049], [2.585, 0.488, 23.639], [10.228, 1.929, 18.622], [3.909, 7.507, 19.301], [7.279, 4.008, 20.033], [7.507, 2.241, 21.825], [3.729, 5.739, 23.214], [3.73, 9.238, 23.212], [6.394, 3.991, 22.114], [1.585, 7.349, 20.089], [8.208, 5.969, 19.718], [9.805, 9.756, 19.374], [2.257, 9.239, 21.824], [5.561, 1.432, 18.773], [6.982, 8.365, 17.186], [7.695, 6.079, 15.258], [8.874, 9.963, 17.44], [10.112, 6.943, 16.467], [7.288, 5.719, 17.919], [0.776, 2.855, 14.093], [3.787, 9.099, 12.613], [1.782, 2.157, 19.008], [1.143, 0.489, 22.113], [8.98, 2.24, 23.214], [10.275, 3.995, 23.583], [10.229, 2.246, 21.628], [2.06, 5.817, 17.967], [7.835, 7.489, 23.638], [1.144, 7.49, 22.111], [8.98, 9.239, 23.213], [2.584, 7.488, 23.637], [10.228, 9.248, 21.627], [10.228, 5.748, 21.627], [2.734, 9.204, 19.478], [4.566, 0.851, 14.037], [7.831, 2.622, 17.986], [0.516, 6.978, 18.285], [2.257, 5.738, 21.824], [6.619, 7.666, 14.951], [6.394, 7.489, 22.113], [1.036, 0.285, 20.031], [6.394, 0.489, 22.112], [3.536, 2.896, 15.514], [7.507, 5.738, 21.826], [10.276, 7.494, 23.583], [9.372, 7.773, 19.406], [3.73, 2.238, 23.214], [4.979, 2.245, 21.63], [5.024, 3.993, 23.585], [5.025, 0.491, 23.585], [4.978, 5.748, 21.629], [5.566, 4.117, 13.331], [8.202, 8.953, 15.344], [0.089, 3.856, 14.754], [4.873, 6.982, 16.25], [3.658, 3.064, 17.944], [2.636, 7.523, 15.327], [8.05, 9.094, 16.695], [0.705, 7.163, 14.609], [7.478, 1.222, 14.998], [6.05, 3.406, 16.292], [3.914, 7.73, 15.554], [3.317, 0.797, 19.442], [4.573, 0.519, 18.835], [9.653, 3.487, 15.759], [1.762, 3.935, 19.993], [2.587, 4.052, 13.031], [6.69, 7.305, 19.972], [3.009, 2.741, 16.748], [8.947, 1.598, 16.588], [1.847, 2.917, 13.226]]}, "structure_after_r2SCAN": {"cell_angstrom": [10.5, 10.5, 29.0], "elements": "O Si O Si O O O Si Si Si Si O O O O O O O Si O O O O O O O O Si Si O O O Si Si Si Si O O O O O Si O Si Si O O Si O O O Si Si Si O O Si O O O O O O O O O O Si Si O O Si O O O Hf Hf O O O O Hf Hf O O Hf O O O Hf Hf O Hf O O O O O O Hf Hf Hf O Hf Hf O O O O O O O O O Hf Hf Hf O O O O Hf Hf O O O Hf O O Hf O Hf Hf O Hf O O O O Hf O O O O O O B O O O B Tm O O B O B O O O O B Tm B", "tags": "00011100100010000111001100100010110000110000111000011111110011111011111012211122112222122111112111222211121111111112222122222211112121212212222211111111111111111111", "positions_angstrom": [[5.39, 8.342, 5.993], [2.246, 3.444, 6.076], [2.34, 6.485, 8.06], [3.588, 8.941, 10.952], [9.129, 5.242, 10.829], [6.444, 9.385, 13.28], [1.194, 2.421, 5.359], [0.856, 8.887, 6.575], [7.838, 4.456, 10.235], [4.861, 2.137, 6.691], [2.404, 6.354, 6.431], [0.125, 1.775, 7.684], [9.582, 9.27, 10.536], [1.341, 10.381, 6.137], [5.27, 7.155, 8.308], [6.27, 3.005, 6.703], [5.158, 4.375, 8.551], [3.311, 3.634, 10.252], [1.983, 0.846, 11.095], [4.75, 8.505, 14.877], [3.773, 2.955, 5.784], [7.704, 4.504, 8.587], [8.972, 10.305, 12.842], [4.069, 5.676, 11.68], [3.962, 6.274, 6.063], [1.108, 8.76, 8.172], [2.462, 7.928, 10.345], [6.443, 4.4, 7.556], [5.823, 9.786, 6.606], [7.312, 9.922, 6.017], [7.409, 0.322, 10.333], [1.628, 7.661, 5.836], [5.594, 5.349, 12.236], [6.958, 1.734, 10.955], [0.986, 2.712, 8.664], [5.941, 8.342, 9.164], [6.418, 5.698, 6.564], [5.719, 9.681, 8.235], [3.173, -0.068, 10.481], [10.591, 8.135, 12.823], [4.353, 1.982, 8.242], [0.433, 1.247, 6.18], [5.031, 0.62, 6.133], [8.786, 10.09, 6.57], [10.138, 9.456, 12.057], [5.068, 8.532, 10.487], [6.032, 6.671, 13.007], [1.553, 7.498, 9.074], [9.752, 8.802, 6.307], [9.444, 0.815, 5.718], [1.853, 4.984, 5.741], [2.881, 4.621, 11.473], [0.108, 5.261, 10.192], [4.803, 9.57, 13.636], [0.888, 10.452, 11.839], [2.59, 1.76, 12.279], [7.525, 0.148, 13.446], [5.554, 2.33, 10.438], [0.121, 3.906, 9.311], [8.699, 10.322, 8.185], [7.509, 8.287, 9.469], [6.537, 5.109, 10.921], [2.003, 1.712, 16.581], [0.215, 6.689, 9.46], [1.425, 1.752, 9.887], [2.088, 3.343, 7.675], [1.412, 5.269, 11.172], [8.342, 9.693, 9.624], [4.579, 3.099, 9.392], [8.041, 2.896, 10.681], [6.829, 1.407, 12.56], [5.295, 6.881, 6.706], [4.874, 8.935, 18.017], [8.194, -0.169, 23.195], [7.865, 8.581, 21.382], [6.07, 2.773, 17.849], [9.087, 4.939, 16.006], [1.462, 8.367, 17.786], [10.634, -0.164, 23.144], [5.337, 8.587, 21.185], [5.198, 4.622, 18.378], [3.339, 4.958, 19.129], [1.503, 3.33, 21.67], [2.943, 3.329, 23.197], [5.384, 6.835, 23.144], [9.339, 5.081, 22.77], [10.003, 4.729, 17.974], [8.193, 3.33, 23.199], [2.616, 1.58, 21.382], [8.954, 1.706, 19.378], [5.889, 6.646, 17.894], [0.068, 4.742, 14.171], [5.467, 2.437, 14.334], [8.672, -0.185, 19.664], [2.944, -0.17, 23.196], [10.52, 1.317, 18.211], [4.192, 6.843, 19.012], [7.551, 3.381, 19.577], [7.866, 1.582, 21.383], [4.088, 5.08, 22.771], [4.089, 8.579, 22.77], [6.753, 3.332, 21.672], [1.842, 6.692, 19.637], [8.506, 5.366, 19.225], [10.126, 9.107, 18.991], [2.616, 8.581, 21.382], [5.822, 0.732, 18.196], [7.28, 7.875, 16.858], [7.863, 5.787, 14.798], [9.209, 9.403, 17.108], [10.377, 6.54, 16.014], [7.566, 5.261, 17.465], [0.913, 2.479, 13.816], [3.728, 8.99, 12.569], [2.076, 1.518, 18.573], [1.502, -0.169, 21.671], [9.339, 1.581, 22.772], [10.634, 3.336, 23.141], [10.588, 1.588, 21.186], [2.368, 5.198, 17.494], [8.194, 6.83, 23.196], [1.503, 6.831, 21.668], [9.339, 8.58, 22.771], [2.943, 6.829, 23.194], [10.587, 8.59, 21.185], [10.587, 5.09, 21.185], [3.02, 8.535, 19.056], [4.662, 0.577, 14.059], [8.056, 1.91, 17.617], [0.816, 6.356, 17.812], [2.616, 5.079, 21.382], [6.78, 7.388, 14.694], [6.753, 6.831, 21.67], [1.365, -0.356, 19.606], [6.752, -0.17, 21.67], [3.694, 2.747, 15.184], [7.866, 5.08, 21.384], [10.634, 6.836, 23.141], [9.678, 7.142, 18.976], [4.088, 1.58, 22.772], [5.338, 1.586, 21.188], [5.383, 3.335, 23.143], [5.384, -0.168, 23.142], [5.337, 5.089, 21.187], [5.564, 3.978, 13.099], [8.374, 8.661, 14.999], [0.116, 3.414, 14.416], [5.079, 6.543, 15.915], [3.898, 2.504, 17.602], [2.839, 7.007, 14.956], [8.321, 8.637, 16.365], [0.922, 6.714, 14.129], [7.552, 0.863, 14.873], [6.29, 3.072, 15.97], [4.094, 7.29, 15.262], [3.594, 0.09, 18.834], [4.874, -0.202, 18.288], [9.714, 3.004, 15.395], [2.041, 3.284, 19.563], [2.573, 3.976, 12.933], [7.014, 6.706, 19.568], [3.21, 2.354, 16.38], [9.259, 1.03, 16.213], [2.04, 2.723, 13.068]]}, "notes_on_the_results": {"known_limit": "Where our DFT code holds a lanthanide's 4f shell in the core, it uses pslibrary's PAW files with an added f projector. That projector was set by agreement with VASP, so a repeat in VASP isn't wholly independent. "}, "run_times": ["melt and quench of 2 cells with the learned potential PET-MAD, 64 runs (164 atoms): 2,099 to 4,952 s each on 4 vCPUs (AMD EPYC, Intel Xeon).", "r²SCAN relaxation in our DFT code, 128 runs (164 atoms): 104 to 811 s each on 16 vCPUs (AMD EPYC, Intel Xeon).", "HSE06 single point in our DFT code, 4 runs (164 atoms): 453 to 1,046 s each on 16 vCPUs (AMD EPYC, Intel Xeon)."]}